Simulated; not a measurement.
{"formula": "NaYbGeO4", "space_group": "Pnma", "property": "band gap and magnetic moments under pressure", "method": {"name": "r²SCAN, from cells of slightly less and more volume with the shape and atoms relaxed, at 0 K", "program": "dft", "known_error": "In our tests of r²SCAN on nine mostly stiff crystals without moments, the gap's dE/d ln V was on average 1.0 eV from the measured one and its dE/dP 7 meV per GPa, though a soft crystal's error per GPa can be many times that, and those tests say nothing of a magnet's slopes."}, "notes": ["The slopes leave out spin–orbit coupling, which can change them.", "The remaining notes are on the crystal's structure and ground state.", "r²SCAN binds trivalent Yb too weakly, by about 0.6 eV for each Yb atom beyond its usual error, and divalent YbCl₂ by 0.4, in our tests against measurement. It also puts Yb's filled 4f levels too high, which narrows the gap of a compound of divalent Yb or closes it.", "Beside the open 4f shell of trivalent Ce, Eu or Yb, the gap in r²SCAN usually opens at the 4f levels, and was 4 to 8 times too narrow in our tests on five oxides.", "With spin–orbit coupling a gap in r²SCAN is usually too narrow, so it needn't be nearer the real one than the gap without.", "r²SCAN can choose the wrong magnetic order, or give one to a crystal that really has none."], "caution": "Some of these results are doubtful; see the notes after them.", "structure": {"cell": {"a": 11.28, "b": 6.374, "c": 5.22}, "sites": [["Na", "4a", 0, 0, 0], ["Yb", "4c", 0.2233, 0.25, 0.4984], ["Ge", "4c", 0.4031, 0.25, 0.054], ["O", "4c", 0.0477, 0.25, 0.327], ["O", "4c", 0.3903, 0.25, 0.7242], ["O", "8d", 0.1736, 0.5404, 0.7095]], "relaxed_in": "r²SCAN", "starting_structure": "a calculated one from the Materials Project"}, "values": {"gap_slope_with_pressure_meV_per_GPa": 8.4, "gap_slope_with_log_volume_eV": -0.85, "least_direct_gap_slope_with_log_volume_eV": -0.84, "log_moment_slope_with_log_volume": 0.01, "hydrostatic_bulk_modulus_GPa": 101}, "ground_state": {"method": "r²SCAN", "program": "dft", "energy_above_hull_meV_per_atom": 0, "band_gap_eV": 0.86, "band_gap_with_spin_orbit_eV": 0.66, "magnetic_order": "ferromagnetic", "kind_of_order_is_decided_in_this_method": false}, "notes_on_the_results": {"notes": ["With 2% less and more volume (steps of 0.02 in ln V), and the shape and atoms relaxed, in the same magnetic order, the pressure changes by +2.11 and −1.94 GPa, which is a bulk modulus of 101 GPa. Each 1% of volume changes a by 0.29%, b by 0.39% and c by 0.32%.", "The r²SCAN gap changes by +15 meV when squeezed and by −19 meV when stretched, so dE/d ln V is −0.85 eV and dE/dP is 8.4 meV per GPa.", "The gap stays direct, so the least direct gap has nearly the same slope.", "The integral of the spin density's size, which is 0.15 μB per atom, changes by −0.01% when squeezed and by +0.02% when stretched, so d ln m/d ln V is 0.01. The net moment doesn't change.", "Its elastic constants didn't settle whether the structure is mechanically stable, and these results are for it with its symmetry kept.", "A slope of under 1 eV in the volume is within the method's error, so even its sign is unsure.", "The remaining notes are on the crystal's structure and ground state.", "The magnetic order is undecided, since the lowest states are too close to rank with confidence.", "The ground state's band edges weren't searched for again with spin–orbit coupling, so its gap with that may be too wide."]}, "run_times": {"this_property": ["r²SCAN relaxation in a fixed cell, 6 runs (28 atoms, 108 k-points, spin-polarised): from 1.9 min (2 steps) to 7.0 min (6 steps) on 16 vCPUs, summing to 24 min.", "r²SCAN single point with band energies, 3 runs (28 atoms, 108 k-points, bands at 29 k-points, spin-polarised): 35 to 46 s each on 16 vCPUs, summing to 1.9 min.", "Together these used 7.0 vCPU-hours."]}}